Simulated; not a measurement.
{"formula": "Nb6Mo5Rh", "space_group": "Immm", "property": "relaxed structure and formation energy", "method": {"name": "r²SCAN", "program": "dft", "known_error": "On alloys and other crystals with few anions or none in our tests, it missed measured formation enthalpies by 0.05 eV per atom and volumes by 1.5% on average. Its competing phases and elements may have used any of our builds. Put on one zero, their energies agreed within 0.13 meV per atom in nine of ten, but about one magnetic run in fifty ended in another state."}, "notes": ["A learned potential took the relaxation's first steps, and DFT finished it. No distortion of lower symmetry was looked for, except any that an order of spins or orbitals brings, so the crystal may be unstable against one.", "The hull is built from a list of measured and predicted phases of these elements, in the same method. Most of those were relaxed by a learned potential and then loosely by DFT, which in a few left the potential's cell as it was.", "In our tests the cohesive energies of 22 transition metals missed by 0.4 eV per atom on average, and a compound carries its elements' errors in proportion.", "The states at the Fermi level are averaged over about 0.1 eV.", "A label such as Nb1 counts that element's sites, in the structure's order.", "The formation energy is relative to bcc Nb, bcc Mo and fcc Rh.", "Our list of phases has no other structure of this formula, so none was compared."], "values": {"formation_energy_eV_per_atom": -0.202, "energy_above_hull_meV_per_atom": 0, "cohesive_energy_eV_per_atom": 6.22, "band_gap_eV": 0.0, "states_at_fermi_level_per_eV_per_atom": 0.55, "unenhanced_sommerfeld_coefficient_mJ_per_K2_per_mol_of_atoms": 1.3, "density_g_per_cm3": 9.54, "volume_Å3_per_atom": 16.54, "magnetic_order": "none", "dimensions_of_bonding": 3, "is_polar": false, "nearest_neighbours_Å": {"Nb–Mo": 2.77, "Nb–Rh": 2.79}, "neighbours": {"Nb1": "6 Mo at 2.77 Å, 2 Rh at 2.79 Å and 6 Nb (1 at 3.16, 4 at 3.22 and 1 at 3.25 Å)", "Nb2": "7 Mo (2 at 2.77, 1 at 2.78 and 4 at 2.79 Å), 1 Rh at 2.80 Å and 6 Nb at 3.18 to 3.23 Å", "Mo1": "8 Nb (4 at 2.77 and 4 at 2.79 Å), 2 Rh at 3.21 Å and 4 Mo at 3.21 Å", "Mo2": "8 Nb (6 at 2.77 and 2 at 2.78 Å) and 6 Mo (4 at 3.21 and 2 at 3.23 Å)", "Mo3": "8 Nb (2 at 2.77 and 6 at 2.79 Å), 2 Rh at 3.19 Å and 4 Mo (2 at 3.21 and 2 at 3.23 Å)", "Rh": "8 Nb (4 at 2.79 and 4 at 2.80 Å) and 6 Mo (4 at 3.19 and 2 at 3.21 Å)"}, "lowest_mixture_of_other_formulas": [{"formula": "Nb4Mo5", "space_group": "P-3m1", "share_of_atoms": 0.75, "formation_energy_eV_per_atom": -0.133, "structure_is_by_analogy": true}, {"formula": "Nb2Rh", "space_group": "P4_2/mnm", "share_of_atoms": 0.25, "formation_energy_eV_per_atom": -0.365, "structure_is_from": "Alexandria"}], "energy_above_that_mixture_meV_per_atom": -11}, "structure": {"cell": {"a": 4.539, "b": 6.414, "c": 13.634}, "sites": [["Nb", "4g", 0, 0.2464, 0], ["Nb", "8l", 0, 0.2517, 0.3324], ["Mo", "2b", 0, 0.5, 0.5], ["Mo", "4i", 0, 0, 0.1668], ["Mo", "4j", 0.5, 0, 0.3359], ["Rh", "2c", 0.5, 0.5, 0]], "relaxed_in": "r²SCAN", "before_relaxation": {"source": "a calculated one from the Alexandria database", "space_group": "Immm", "cell": {"a": 4.57, "b": 6.441, "c": 13.724}, "sites": [["Nb", "4g", 0, 0.246, 0], ["Nb", "8l", 0, 0.2519, 0.3323], ["Mo", "2b", 0, 0.5, 0.5], ["Mo", "4i", 0, 0, 0.1669], ["Mo", "4j", 0.5, 0, 0.3356], ["Rh", "2c", 0.5, 0.5, 0]]}}, "notes_on_the_results": {"notes": ["The relaxed crystal is itself among the listed phases, one from Alexandria.", "No lower state came from starting with parallel or opposed spins."]}, "run_times": {"relaxation_and_ground_state": ["The learned potential PET-MAD, first guess at the structure, which DFT may not use (12 atoms): 16 s on 4 vCPUs (AMD EPYC).", "r²SCAN single point, 9 runs (12 atoms): from 11 s (160 k-points, light settings) to 27 s (160 k-points, spin-polarised, light settings) on 4 vCPUs (AMD EPYC), summing to 2.8 min.", "r²SCAN single point, 2 runs: 11 s (12 atoms, 480 k-points) and 18 s (24 atoms, 80 k-points, spin-polarised, light settings) on 16 vCPUs (AMD EPYC).", "r²SCAN relaxation, 2 runs (12 atoms): 10 s (192 k-points, 5 steps) and 18 s (480 k-points, 4 steps) on 16 vCPUs (AMD EPYC).", "r²SCAN single point with band energies (12 atoms, 240 k-points, bands at 193 k-points): 14 s on 16 vCPUs (AMD EPYC).", "Together these used 31 vCPU-minutes."]}}